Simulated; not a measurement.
{"formula": "PdAg3", "space_group": "Pmmn", "property": "Bader charges", "method": {"name": "r²SCAN, with Bader's analysis of the density", "program": "our DFT code", "known_error": "In our tests on over 100 crystals, our DFT code's and VASP's mean charges of an element differed by 0.01 e in the median, and by about 0.3 e at most, in perchlorates, where our DFT code's match a calculation with all the electrons."}, "notes": ["A Bader charge is not an oxidation state: in a salt it's usually smaller, and in an alloy it also counts how the atoms share the space.", "Our own script averages the atoms' charges, and gives any maximum of the density on a bond between two like atoms of a non-metal or metalloid to those atoms.", "Electrons between the atoms, as in an electride, count as an atom's unless the density has a maximum there."], "structure": {"origin_choice": 2, "cell": {"a": 4.697, "b": 5.753, "c": 4.923}, "sites": [["Pd", "2a", 0.25, 0.25, 0.1707], ["Ag", "2b", 0.25, 0.75, 0.1653], ["Ag", "4e", 0.25, 0.5003, 0.6702]], "relaxed_in": "r²SCAN", "starting_structure": "a calculated one from the Open Quantum Materials Database"}, "values": {"mean_charges_e": {"Pd": -0.21, "Ag": 0.07}, "mean_basin_volumes_Å3": {"Pd": 17.3, "Ag": 16.4}}, "ground_state": {"method": "r²SCAN", "program": "our DFT code", "energy_above_hull_meV_per_atom": 10, "magnetic_order": "none"}, "notes_on_the_results": {"notes": ["The remaining notes are on the crystal's structure and ground state.", "The crystal lies 10 meV per atom above another structure of this formula, one built by analogy with a form of PdCu₃, in space group P4/mmm."]}, "run_times": {"this_property": ["Our DFT code, r²SCAN single point with Bader charges (8 atoms, 672 k-points): 66 s on 4 vCPUs (Intel Xeon)."]}}